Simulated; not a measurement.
{"formula": "Mg2Pd", "space_group": "Fd-3m", "property": "Raman spectrum", "method": {"name": "harmonic modes at Γ, from force constants by perturbation theory in r²SCAN", "program": "The DFT code, with our own scripts for the modes and their symmetries", "known_error": "In our tests on 8 metals, half of 23 measured Raman lines were met within 2.1%, but three were 13 to 15% off."}, "notes": ["The lines' areas aren't calculated.", "The k-points can move a metal's low modes far: in our tests a denser mesh raised one by half in one metal, and made a large imaginary one real in another."], "caution": "Some of these results are doubtful; see the notes after them.", "structure": {"origin_choice": 2, "cell": {"a": 12.027}, "sites": [["Mg", "16c", 0, 0, 0], ["Mg", "48f", 0.4307, 0.125, 0.125], ["Pd", "32e", 0.2164, 0.2164, 0.2164]], "relaxed_in": "r²SCAN", "starting_structure": "a calculated one from the Materials Project"}, "values": {"lines_allowed_by_symmetry": 9, "strongest_line_cm-1": null, "strongest_line_percent_of_area": null, "strongest_line_efficiency_1e-9_per_cm_per_sr": null, "total_efficiency_1e-9_per_cm_per_sr": null, "lines": [{"frequency_cm-1": 89, "symmetry": "T2g", "kinetic_energy_and_motion": "Pd 95%"}, {"frequency_cm-1": 108, "symmetry": "Eg", "kinetic_energy_and_motion": "Pd 98%"}, {"frequency_cm-1": 113, "symmetry": "A1g", "kinetic_energy_and_motion": "Pd 99%"}, {"frequency_cm-1": 116, "symmetry": "T2g", "kinetic_energy_and_motion": "Pd 99%"}, {"frequency_cm-1": 158, "symmetry": "Eg", "kinetic_energy_and_motion": "Mg 98%"}, {"frequency_cm-1": 176, "symmetry": "T2g", "kinetic_energy_and_motion": "Mg 98%"}, {"frequency_cm-1": 211, "symmetry": "T2g", "kinetic_energy_and_motion": "Mg 99%"}, {"frequency_cm-1": 213, "symmetry": "A1g", "kinetic_energy_and_motion": "Mg 99%"}, {"frequency_cm-1": 286, "symmetry": "T2g", "kinetic_energy_and_motion": "Mg 97%"}], "optical_modes_by_where_symmetry_allows_them": {"Raman": "2A1g + 2Eg + 5T2g", "infrared": "6T1u", "neither Raman nor infrared": "3A2u + 3Eu + 3T1g + 4T2u"}}, "ground_state": {"method": "r²SCAN", "program": "dft", "energy_above_hull_meV_per_atom": 0, "magnetic_order": "none"}, "notes_on_the_results": {"notes": ["In r²SCAN the crystal has no gap, so any laser would be in resonance.", "A separate calculation of its harmonic spectrum, by frozen waves, found no imaginary mode at its own wavevectors."]}, "run_times": {"this_property": ["r²SCAN DFPT Γ-point phonons with their ground state (24 atoms, 6×6×6 k-mesh): 26 min on 16 vCPUs (AMD EPYC)."]}}